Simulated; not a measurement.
{"formula": "Cu2BeSiTe4", "space_group": "I-42m", "property": "point defect", "of": {"defect": "interstitial H"}, "method": {"name": "HSE06 supercell at one k-point, with the atoms held where r²SCAN+rVV10 left them after a search in PBEsol, and corrected for its size", "program": "VASP 6.6.1, with our DFT code for the band gap and the permittivities, our DFT code for the step to the valence-band top, and pydefect 0.10.1 for the correction", "known_error": "Hydrogen's levels were 0.09 eV from measured ones on average in eight semiconductors. Any check of this hybrid's levels against measurement, here or in the notes, used r²SCAN's step from the supercell's highest filled level to the valence-band top. None was repeated with the hybrid's own step, which is used here. That step is calculated in our DFT code, and is taken to be the same in VASP."}, "notes": ["Charges from +1 to −1 were calculated, in a supercell of 48 atoms whose images lie 10.9 Å apart. There, at one mean-value k-point, away from Γ, VASP relaxed eleven defect structures with PBEsol, and then, with r²SCAN+rVV10, the best at each charge that the defect held. A relaxation stops, often at its first step in the second functional, once it is predicted to gain under 4 meV more in the first or 8 meV in the second, and that gain is counted. One that runs out of steps may have up to 50 meV left. The size correction (after Kumagai and Oba) uses a static permittivity of 11.9 to 12.0 by axis.", "Only its likeliest places were calculated, so a lower one may have been missed. Only the nearest neighbours are listed, so longer bonds may be left out.", "The remaining notes are on the crystal's structure and ground state.", "The ground state's two gaps alone don't show whether spin–orbit coupling has inverted the bands.", "r²SCAN+rVV10 puts Cu's and Ag's filled d levels too high, so such a compound's gap is typically 0.6 to 1.1 eV too narrow, and can close.", "With spin–orbit coupling a gap in r²SCAN+rVV10 is usually too narrow, unless the bands are inverted, so it needn't be nearer the real one than the gap without."], "structure": {"cell": {"a": 5.786, "c": 11.838}, "sites": [["Cu", "4d", 0, 0.5, 0.25], ["Be", "2a", 0, 0, 0], ["Si", "2b", 0, 0, 0.5], ["Te", "8i", 0.244, 0.244, 0.1245]], "relaxed_in": "r²SCAN+rVV10", "starting_structure": "a calculated one, made by putting other elements into a structure from the Materials Project or the Crystallography Open Database and relaxing it with the learned potential PET-OMat"}, "values": {"host_band_gap_eV": 0.82, "stable_charges": [1, -1], "further_charges_may_be_stable": true, "transition_levels": [{"charges": "+1/-1", "above_valence_band_eV": 0.12, "below_conduction_band_eV": 0.7}]}, "ground_state": {"method": "r²SCAN+rVV10", "program": "our DFT code", "energy_above_hull_meV_per_atom": 33, "magnetic_order": "none"}, "notes_on_the_results": {"notes": ["VASP then ran HSE06 on three of the defect's structures and on the perfect cell, with the atoms held. Those are the states that were stable in r²SCAN or might become so, and the hybrid hasn't tested any other charge. The valence-band top is the perfect cell's highest level, moved by HSE06's own step from its k-point to the true top, and the gap of 0.8 eV is HSE06's by our DFT code. These values leave out spin–orbit coupling, which narrows the ground state's gap by 0.16 eV. The step from the perfect cell's highest filled level to the valence-band top is 0.40 eV, by two HSE06 runs in our DFT code on r²SCAN+rVV10's structures: the perfect supercell at its one k-point, and the crystal's own cell on a k-mesh. Having only one k-point shifts that level, usually downwards through the exact exchange, and counting the step from it cancels that error.", "As the Fermi level rises through the gap, the defect's charge goes from +1 to −1. (+1/−1) lies 0.12 eV above the valence-band top and 0.70 eV below the conduction-band bottom. It takes more than one electron at once, but there the charge 0 lies 0.09 eV higher by a hydrogen-like estimate, so near that a negative U isn't shown.", "Counting from the valence-band top, the study from r²SCAN+rVV10's energies, in the same gap, has (+1/−1) at 0.16 eV.", "At a charge of +1, it has 1 Cu at 1.58 Å and 1 Te at 1.86 Å. At a charge of −1, it has 1 Be at 1.49 Å and 1 Si at 1.66 Å, and one Be atom has moved 1.0 Å towards it."]}, "run_times": {"this_property": ["Our DFT code, r²SCAN single point, 2 runs (8 atoms): 6 s (75 k-points) and 17 s (200 k-points) on 4 vCPUs.", "Our DFT code, r²SCAN single point with band energies, 3 runs (8 atoms): from 8 s (5×5×5 k-mesh, bands at 4 k-points) to 18 s (147 k-points, bands at 71 k-points) on 4 vCPUs, summing to 35 s.", "Our DFT code, HSE06 single point with band energies (8 atoms, 75 k-points, bands at 3 k-points): 89 s on 16 vCPUs (AMD EPYC).", "Our DFT code, HSE06 single point (8 atoms, 75 k-points): 22 s on 16 vCPUs (AMD EPYC).", "Our DFT code, r²SCAN DFPT Γ-point phonons, permittivity and Born charges with their ground state (8 atoms, 200 k-points, further k-points of its own for the field's response): 2.7 min on 4 vCPUs (AMD EPYC 9R45).", "pydefect, finite-size charge corrections, 13 runs: 1 to 3 s each on 4 vCPUs (AMD EPYC), summing to 28 s.", "Our DFT code, HSE06 single point of the perfect supercell for the step to the valence-band top (48 atoms, 1 k-point): 11 s on 16 vCPUs (Intel Xeon).", "Our DFT code, HSE06 single point with band edges for the step to the valence-band top (8 atoms, 125 k-points): 18 s on 16 vCPUs (Intel Xeon).", "Its runs, timed or not, include those on the perfect crystal, and the semilocal search for the defect's structures."]}}